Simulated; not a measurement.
{"formula": "PdPt15Cu4", "space_group": "P4/mmm", "property": "relaxed structure and formation energy", "method": {"name": "r²SCAN", "program": "our DFT code", "known_error": "On alloys and other crystals with few anions or none in our tests, it missed measured formation enthalpies by 0.05 eV per atom and volumes by 1.5% on average. Its competing phases and elements may have used any of our builds. Put on one zero, their energies agreed within 0.13 meV per atom in nine of ten, but about one magnetic run in fifty ended in another state."}, "notes": ["A learned potential took the relaxation's first steps, and DFT finished it. No distortion of lower symmetry was looked for, except any that an order of spins or orbitals brings, so the crystal may be unstable against one.", "The values with spin–orbit coupling rest on a further run, with no atom moved. All the others leave it out. In our tests on six compounds, our DFT code and VASP differed by 0.01 eV per atom on average in the coupling's effect on the formation energy.", "The hull is built from a list of measured and predicted phases of these elements, in the same method. Most of those were relaxed by a learned potential and then loosely by DFT, which in a few left the potential's cell as it was.", "In our tests the cohesive energies of 22 transition metals missed by 0.4 eV per atom on average, and a compound carries its elements' errors in proportion.", "The states at the Fermi level are averaged over about 0.1 eV.", "A label such as Pt1 counts that element's sites, in the structure's order.", "The formation energy is relative to fcc Pd (ferromagnetic in r²SCAN, unlike the real metal; the moments lower that metal by about 10 meV per Pd atom), fcc Pt and fcc Cu.", "Our list of phases has no other structure of this formula, so none was compared."], "values": {"formation_energy_eV_per_atom": -0.12, "energy_above_hull_meV_per_atom": 0, "cohesive_energy_eV_per_atom": 5.36, "band_gap_eV": 0.0, "states_at_fermi_level_per_eV_per_atom": 0.85, "unenhanced_sommerfeld_coefficient_mJ_per_K2_per_mol_of_atoms": 2.0, "density_g_per_cm3": 18.73, "volume_Å3_per_atom": 14.57, "magnetic_order": "none", "formation_energy_with_spin_orbit_eV_per_atom": -0.106, "band_gap_with_spin_orbit_eV": 0.0, "states_at_fermi_level_with_spin_orbit_per_eV_per_atom": 0.9, "dimensions_of_bonding": 3, "is_polar": false, "nearest_neighbours_Å": {"Pt–Cu": 2.72, "Pt–Pt": 2.72, "Pd–Pt": 2.74}, "neighbours": {"Pd": "12 Pt (4 at 2.74 and 8 at 2.80 Å) [cuboctahedron]", "Pt1": "4 Pd at 2.74 Å and 8 Pt at 2.80 Å [cuboctahedron]", "Pt2, Pt3, Pt4 and Pt6": "4 Cu at 2.73 to 2.74 Å and 8 Pt at 2.72 to 2.74 Å [cuboctahedron]", "Pt5": "2 Cu at 2.72 Å, 8 Pt (2 at 2.72, 4 at 2.74 and 2 at 2.80 Å) and 2 Pd at 2.80 Å [cuboctahedron]", "Cu1 and Cu2": "12 Pt at 2.72 to 2.74 Å [cuboctahedron]"}, "shortest_distances_of_other_pairs_Å": {"Cu–Cu": 3.84, "Pd–Pd": 3.88, "Pd–Cu": 3.93}, "lowest_mixture_of_other_formulas": [{"formula": "PdPt12Cu3", "space_group": "P4/mmm", "share_of_atoms": 0.8, "formation_energy_eV_per_atom": -0.115, "structure_is_from": "Alexandria"}, {"formula": "Pt3Cu", "space_group": "Cmmm", "share_of_atoms": 0.2, "formation_energy_eV_per_atom": -0.141, "structure_is_from": "Alexandria"}], "energy_above_that_mixture_meV_per_atom": 0}, "structure": {"cell": {"a": 3.875, "c": 19.401}, "sites": [["Pd", "1a", 0, 0, 0], ["Pt", "1c", 0.5, 0.5, 0], ["Pt", "2e", 0, 0.5, 0.5], ["Pt", "2h", 0.5, 0.5, 0.2027], ["Pt", "2h", 0.5, 0.5, 0.4006], ["Pt", "4i", 0, 0.5, 0.1041], ["Pt", "4i", 0, 0.5, 0.3015], ["Cu", "2g", 0, 0, 0.2026], ["Cu", "2g", 0, 0, 0.401]], "relaxed_in": "r²SCAN", "before_relaxation": {"source": "a calculated one from the Alexandria database", "space_group": "P4/mmm", "cell": {"a": 3.898, "c": 19.752}, "sites": [["Pd", "1a", 0, 0, 0], ["Pt", "1c", 0.5, 0.5, 0], ["Pt", "2e", 0, 0.5, 0.5], ["Pt", "2h", 0.5, 0.5, 0.2029], ["Pt", "2h", 0.5, 0.5, 0.4006], ["Pt", "4i", 0, 0.5, 0.104], ["Pt", "4i", 0, 0.5, 0.3015], ["Cu", "2g", 0, 0, 0.2027], ["Cu", "2g", 0, 0, 0.4009]]}}, "notes_on_the_results": {"notes": ["The relaxed crystal is itself among the listed phases, one from Alexandria.", "No lower state came from starting with parallel or opposed spins."]}, "run_times": {"relaxation_and_ground_state": ["The learned potential PET-MAD, first guess at the structure, which DFT may not use (20 atoms): 16 s on 4 vCPUs (AMD EPYC).", "Our DFT code, r²SCAN single point, 3 runs (20 atoms): from 29 s (128 k-points, light settings) to 37 s (36 k-points, spin-polarised) on 4 vCPUs (Intel Xeon), summing to 1.7 min.", "Our DFT code, r²SCAN single point, 19 runs: from 16 s to 63 s (both of those: 20 atoms, 128 k-points, spin-polarised, light settings) on 16 vCPUs (Intel Xeon), summing to 9.8 min.", "Our DFT code, r²SCAN relaxation, 2 runs (20 atoms, 4 steps): 21 s (128 k-points) and 73 s (864 k-points) on 16 vCPUs (Intel Xeon).", "Our DFT code, r²SCAN single point with band energies (20 atoms, 144 k-points, bands at 111 k-points): 33 s on 16 vCPUs (Intel Xeon).", "Our DFT code, r²SCAN single point with density of states (20 atoms, 98 k-points, 784-point k-mesh for the density of states): 30 s on 16 vCPUs (Intel Xeon).", "Our DFT code, r²SCAN+SOC single point with density of states (20 atoms, 98 k-points, 784-point k-mesh for the density of states): 2.0 min on 16 vCPUs (Intel Xeon).", "Together these used 4.0 vCPU-hours."]}}